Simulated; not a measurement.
{"molecule": "Hf(OEt)2", "what": "The cross section and rate for the ionisation of diethoxohafnium by electrons, with its polarisability, in the gas", "formula": "C4H10HfO2", "ligands": {"OEt": "ethoxo"}, "about": "Each species is calculated as one molecule in vacuum, in its lowest form found. Molecules are chosen to fill series, and some have never been made.", "series": ["The ions of M(OEt)2, in the gas", "The ions of Hf(OEt)X, in the gas", "The ions of HfX2, in the gas", "The ions of HfCl₂₋ₙ(OEt)ₙ, in the gas", "The ions of Hf(NMe2)₂₋ₙ(OEt)ₙ, in the gas", "The ions of Hf(OEt)ₙ, in the gas"], "method": {"structure": "The lowest form found of the neutral, a singlet, from starts that the learned potential OrbMol-v2 proposed. It was relaxed in ωB97X-D3(BJ), in PySCF.", "cross_section": "The binary-encounter-Bethe (BEB) model of Kim and Rudd (Phys. Rev. A 50, 3954), a formula with no fitted constant, on the binding and kinetic energies of Hartree–Fock orbitals from PySCF 2.15.1. Those are in def2-TZVP. The level with the largest share (100%) of the orbital that ωB97X-D3(BJ)'s ion lacks is moved to ωB97M-V's vertical ionisation energy, as is any that lies above that, and the others keep Hartree–Fock's energies, which are often too deep. The rates depend strongly on those levels, so they're rougher than the peak. It's the total over all the ions that a collision gives, but leaves out excitation followed by autoionisation. Orbitals of like energies are listed together. Atoms beyond Ne have that basis uncontracted, and SBKJC core potentials, after Huo and Kim (Chem. Phys. Lett. 319, 576). Ionisation from those cores is left out.", "on_G₀W₀'s_levels": "The same sum, on ωB97X-D3(BJ)'s orbitals in that basis, with their binding energies from PySCF's G₀W₀ (density-fitted, by analytic continuation), and with no level moved. Each estimates a band of the photoelectron spectrum, without spin–orbit coupling, though beyond about 20 eV a real band often breaks up into satellites. Levels that DFT puts deeper than 40 eV only keep DFT's energies, and are marked so. A level's make-up is Löwdin's, in the free atoms' orbitals.", "dipole_and_polarisability": "ωB97M-V without its VV10 term, in PySCF, with all electrons in x2c-TZVPPall and diffuse functions. The polarisability is the electronic part alone, from the dipole in small static fields."}, "checks_against_measurements": ["On 1 measured peak cross section of a transition metal's compound, BEB on Hartree–Fock's levels is off by 0.30 Å² (2.0%), but that is too few to judge. BEB on G₀W₀'s levels is off by 9.7%.", "The rates, and the cross sections away from the peak, aren't checked.", "On 23 measured first photoelectron bands of transition metals' compounds (mostly closed shells), G₀W₀ is off by a mean of 0.25 eV (2.6%) and at most 0.7 eV, which passes the limit of 5% that was set beforehand. Their deeper levels aren't checked.", "On 16 measured polarisabilities (of hydrides, halides, three metallocenes and OsO4), ωB97M-V is off by a mean of 0.31 Å³ (3.6%), which passes the limit of 6% that was set beforehand, as do its trends. It had no case like this one, so this counts as unchecked."], "vertical_ionisation_energy_eV": {"ωB97M-V": 6.55, "PBE0-D3(BJ)": 6.28, "r²SCAN-D4": 6.09, "B2GP-PLYP-D3(BJ)": 6.37, "CCSD(T)": 6.56}, "Hartree–Fock_orbitals_[binding_eV,kinetic_eV,electrons]": [[6.3, 15.5, 2, "moved to the ionisation energy"], [12.0, 49.6, 4], [12.3, 43.8, 2], [12.4, 49.6, 2], [14.4, 34.6, 6], [14.6, 30.3, 2], [16.1, 41.9, 2], [16.1, 47.5, 2], [16.9, 41.4, 2], [17.6, 29.5, 4], [17.9, 42.7, 2], [22.8, 40.5, 4], [27.4, 40.4, 4], [35.3, 70.2, 2], [36.0, 70.4, 2], [45.0, 43.8, 4], [45.9, 43.3, 2], [81.9, 33.2, 2], [306.2, 436.0, 8], [559.0, 794.4, 4]], "BEB_cross_section_Å²": {"8 eV": 0.823, "10 eV": 1.85, "12 eV": 2.65, "15 eV": 4.33, "20 eV": 7.91, "30 eV": 13.2, "50 eV": 17.5, "70 eV": 18.5, "100 eV": 18.0, "200 eV": 14.4, "500 eV": 8.55, "1000 eV": 5.21}, "its_peak": {"eV": 74, "Å²": 18.5}, "BEB_rate_coefficient_for_Maxwellian_electrons_m³_per_s": {"kT = 2 eV": {"value": 2e-15, "with_the_methods'_highest_and_lowest_ionisation_energies": [2e-15, 2.8e-15]}, "kT = 3 eV": {"value": 8.8e-15, "with_the_methods'_highest_and_lowest_ionisation_energies": [8.7e-15, 1.1e-14]}, "kT = 5 eV": {"value": 3.6e-14, "with_the_methods'_highest_and_lowest_ionisation_energies": [3.6e-14, 4.2e-14]}, "kT = 10 eV": {"value": 1.5e-13, "with_the_methods'_highest_and_lowest_ionisation_energies": [1.5e-13, 1.6e-13]}}, "on_G₀W₀'s_levels": {"G₀W₀_levels_[binding_eV,kinetic_eV,electrons,make-up]": [[6.4, 17.0, 2, "69% Hf 6s, 26% Hf 5d"], [10.7, 52.7, 4, "64% O 2p"], [11.1, 46.4, 2, "46% O 2p, 24% H 1s"], [11.1, 52.5, 2, "55% O 2p, 25% C 2p"], [13.5, 34.7, 6, "45% C 2p, 34% H 1s"], [13.8, 31.0, 2, "52% C 2p, 37% H 1s"], [14.5, 46.7, 2, "45% C 2p, 38% O 2p"], [14.7, 40.6, 2, "56% C 2p, 28% O 2p"], [15.5, 42.2, 2, "42% C 2p, 33% O 2p"], [16.2, 28.7, 4, "57% C 2p, 24% H 1s"], [16.3, 43.4, 2, "39% O 2p, 35% C 2p"], [20.3, 42.0, 2, "31% H 1s, 31% C 2s"], [20.5, 41.8, 2, "31% C 2s, 29% H 1s"], [24.0, 42.0, 4, "50% C 2s, 26% H 1s"], [30.2, 70.4, 4, "61% O 2s"], [41.2, 43.5, 6, "97% Hf 5p", "DFT's"], [73.4, 33.7, 2, "98% Hf 5s", "DFT's"], [280.2, 435.5, 8, "99% C 1s", "DFT's"], [522.8, 793.8, 4, "100% O 1s", "DFT's"]], "BEB_cross_section_Å²": {"8 eV": 0.948, "10 eV": 1.98, "12 eV": 3.12, "15 eV": 5.31, "20 eV": 9.64, "30 eV": 15.6, "50 eV": 20.2, "70 eV": 21.1, "100 eV": 20.4, "200 eV": 16.2, "500 eV": 9.53, "1000 eV": 5.79}, "its_peak": {"eV": 71, "Å²": 21.1}, "BEB_rate_coefficient_for_Maxwellian_electrons_m³_per_s": {"kT = 2 eV": 2.3e-15, "kT = 3 eV": 1e-14, "kT = 5 eV": 4.3e-14, "kT = 10 eV": 1.7e-13}, "agreement": "Its first level, at 6.36 eV, is 3% below ωB97M-V's vertical ionisation energy. Its peak is 14% above that on Hartree–Fock's levels, and its rate at kT = 3 eV is 18% above theirs."}, "in_ωB97M-V": {"dipole_moment_D": 2.21, "mean_polarisability_Å³": 20.1}, "atoms_in_ωB97X-D3(BJ)_Å": "Hf 0.000 0.000 0.000; C -2.141 -1.843 -2.562; C -2.586 -0.547 -1.899; O -1.631 -0.088 -0.974; H -1.996 -2.633 -1.808; H -2.896 -2.189 -3.285; H -1.189 -1.697 -3.097; H -2.747 0.238 -2.658; H -3.545 -0.694 -1.372; C 2.260 -2.733 -1.442; C 2.636 -1.902 -0.225; O 1.647 -0.948 0.074; H 1.315 -3.272 -1.267; H 3.045 -3.474 -1.665; H 2.132 -2.088 -2.326; H 2.777 -2.551 0.657; H 3.590 -1.375 -0.398", "run_times": ["ωB97X-D3(BJ) relaxations of a neutral species, with its vibrations, and its single points in four functionals and with spin–orbit coupling, and its ions at that structure, its Hartree–Fock orbitals and its dipole in small fields, in PySCF (17 atoms): 1,158 s on 8 vCPUs (AMD EPYC).", "ωB97X-D3(BJ) single points of a neutral and its cation, with the neutral's Hartree–Fock orbitals and G0W0 levels, in PySCF (17 atoms): 99 s on 8 vCPUs (AMD EPYC)."]}